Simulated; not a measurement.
{"fragment": "N2", "formula": "N2", "covered_by": "Cl*, 6 in the cell, or 6.0 a nm²", "face": "Rh(111)", "about": "Part of a network of reactions for the thermal atomic layer deposition of Rh on itself. The slab was cut from the crystal at rev-vdW-DF2's lattice (a = 3.811 Å), and is 6.6 Å thick, with its lowest 50% of atoms held. In rev-vdW-DF2's tests of this slab with Cl, CO and an adatom, a finer k-mesh than the energies' moved an energy of adsorption by up to 0.01 eV (0.6%), a wider cell (where the site was the same) by 0.04 eV (2.1%), and more held layers by 0.06 eV (3.0%), where the percentages are of those energies' mean size. The clean slab has no moment in rev-vdW-DF2, but r²SCAN+rVV10 has a magnetic state that is 3 meV an atom lower, which isn't used.", "method": "Plane-wave PAW DFT in our DFT code. rev-vdW-DF2 made the structures and vibrations, from starts that learned potentials proposed, and r²SCAN+rVV10, optB88-vdW and RPBE are single points on those structures. optB88-vdW is close kin to rev-vdW-DF2, so their agreement shows little. RPBE has no dispersion, so it binds large fragments too weakly, to the slab and to each other. A star marks what is adsorbed. Energies are electronic, with no zero-point energy unless they say so. PET-MAD ran with D3 dispersion. The slab is Rh64, with its lowest 32 atoms held, in a cell of 1.01 nm² by 22.5 Å, with a dipole correction. Its k-mesh is 2×2 shifted for structures and 3×3 shifted for energies, which are extrapolated from a Gaussian smearing of 0.2 eV. Each energy had a search for lower electronic states. rev-vdW-DF2's also tested for a magnet, and the other methods have spin only where it found one. In a bond or a structure the slab's atoms are marked (s) and the layer's (l), and z is from the slab's highest atom under the layer alone. Atoms count as bonded within 1.22 times the sum of their covalent radii plus 0.1 Å, and hollows of different stacking aren't told apart. Wavenumbers are with the slab held still, so by the reduced mass the stretch of a bond to one of its atoms is too low, by up to about half where that atom is much the lighter. The layer is held still too, so the stretch of a heavy atom's bond to one of its light atoms can be several times too low. The layer's copies are spectators, and whatever the equation names is added to them. Every structure has that same count, which stay whole on the slab but are arranged anew, and its energy is taken against the layer alone, as its own search arranged it, which needn't be the lowest way. What is added can squeeze the spectators into the rest of a small cell, which can cost more than on a wide face at this coverage. Only a metal atom that is added, bare or in a complex, may bond to spectators, and not if one of its ligands is their like. Any other bond to one counts as another species, and so as another step. Whether such a layer would form, or last at a process's temperature, isn't tested here.", "the_layer_alone_in_rev-vdW-DF2": {"copies_by_their_bonds": {"Cl to 3 Rh": 4, "Cl to 2 Rh": 2}}, "known_errors": ["Against 9 binding energies of H, O and small molecules on Ru, Rh and Ir, derived from measurements, the mean absolute error was 0.33 eV (29% of the mean size) in rev-vdW-DF2, 0.49 (43%) in r²SCAN+rVV10, 0.33 (29%) in optB88-vdW and 0.29 (25%) in RPBE. In rev-vdW-DF2, all of them were too strong. RPBE's error is mostly that of NH₃ and two alkanes, which it binds too weakly or not at all. In rev-vdW-DF2, 7 differences between them of over 0.2 eV (0.61 on average) were 25% off, and 100% had the right sign. So rev-vdW-DF2 missed our pass mark (0.2 eV and 25%, with differences under 50% off and 85% right in sign). Trends between faces are barely tested. No measured case had a halogen, a precursor or a large ligand, or was on Mo or a compound.", "That check is of clean faces. Among spectators only two values were checked, water's binding among O on Ru and CO's barrier to burning among O on Rh (with 0.44 of a layer, against the measured 0.5), and the mean absolute error was 0.18 eV (20% of the mean size) in rev-vdW-DF2, 0.33 (37%) in r²SCAN+rVV10, 0.18 (21%) in optB88-vdW and 0.27 (30%) in RPBE. These are too few for a pass.", "A lower arrangement may exist. A fragment that is no step's reactant has seldom had such a start.", "Of 161 random states and tops on covered faces, a search twice as long from another seed found one lower by over 0.1 eV for 29 (18%), by 1.12 eV at most, and only a higher one for 25. It found one for 1 of the 2 that had none.", "In 14 random cases with no spin in the narrower cells, VASP's r²SCAN+rVV10 gave the saddles' heights over their two ends within 0.008 eV of this program's on average (1.0% of their mean size), and 0.04 eV at worst."], "search": "The learned potential PET-MAD relaxed 72 starts, and then 32 changes to the lowest. Another learned potential relaxed the lowest again. DFT relaxed 4 of the proposed structures.", "reaction": "N2(g) → N2*", "its_energy_eV": {"covered": {"rev-vdW-DF2": -0.62, "r²SCAN+rVV10": -0.74, "optB88-vdW": -0.64, "RPBE": -0.09, "range": "0.65 eV, 124% of their mean size (0.12 eV without RPBE)", "signs": "agree"}, "clean": {"rev-vdW-DF2": -0.64, "r²SCAN+rVV10": -0.76, "optB88-vdW": -0.63, "RPBE": -0.21}}, "rise_from_the_clean_face_eV": {"rev-vdW-DF2": 0.02, "r²SCAN+rVV10": 0.01, "optB88-vdW": -0.01, "RPBE": 0.11, "range": "0.12 eV, of values near zero (0.03 eV without RPBE)", "signs": "too near zero to tell"}, "in_rev-vdW-DF2": {"bonded": "N to 1 Rh", "bonded_on_the_clean_face": "N to 1 Rh", "bonds_to_the_slab_Å": {"N2–Rh(s)": [1.93]}, "own_bonds_Å": {"N1–N2": 1.12}, "bader_charge_e": -0.15, "bader_charges_e": {"N1": 0.07, "N2": -0.22}, "work_function_eV": {"the_layer_alone": 5.45, "with_it": 5.57}, "wavenumbers_cm-1": "72 73 333 337 338 2168", "to_the_nearest_spectators_Å": ["N2–Cl(l) 3.59", "N2–Cl(l) 3.60", "N2–Cl(l) 3.61"], "structure_Å": "N1 0.00 0.00 3.16; N2 0.00 0.00 2.04; Rh(s) 0.01 0.00 0.11; Cl(l) -2.67 2.41 1.98; Cl(l) 3.43 1.12 1.98; Cl(l) -0.75 -3.53 1.98"}, "run_times": ["a search for a fragment's layers with the learned potential PET-MAD (80 atoms): 1,320 s on 16 vCPUs (AMD EPYC).", "anneals by molecular dynamics, and relaxations with a learned potential, and not DFT (70 atoms): 82 s on one shared H100.", "relaxations with a learned potential, and not DFT, 2 runs (70 to 72 atoms): 1 to 2 s each on one shared H100.", "rev-vdW-DF2 relaxation of a slab in our DFT code, 8 runs (70 to 72 atoms): 43 to 159 s each on 16 vCPUs (AMD EPYC, Intel Xeon).", "rev-vdW-DF2 single point on a slab in our DFT code, with a search for lower electronic states, 3 runs (70 to 72 atoms): 22 to 294 s each on 16 vCPUs (AMD EPYC).", "a search for a fragment's poses with the learned potential PET-MAD (66 atoms): 75 s on 16 vCPUs (AMD EPYC).", "a search for a fragment's poses among spectators with the learned potential PET-MAD (72 atoms): 314 s on 16 vCPUs (AMD EPYC).", "r²SCAN+rVV10 single point on a slab in our DFT code, with a search for lower electronic states, 2 runs (70 to 72 atoms): 106 to 183 s each on 16 vCPUs (AMD EPYC).", "optB88-vdW single point on a slab in our DFT code, with a search for lower electronic states, 2 runs (70 to 72 atoms): 40 to 136 s each on 16 vCPUs (AMD EPYC, Intel Xeon).", "RPBE single point on a slab in our DFT code, with a search for lower electronic states, 2 runs (70 to 72 atoms): 27 to 69 s each on 16 vCPUs (AMD EPYC, Intel Xeon).", "rev-vdW-DF2 force constants of an adsorbate by finite differences in our DFT code (72 atoms): 299 s on 16 vCPUs (Intel Xeon)."]}